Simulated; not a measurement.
{"formula": "KMoP2O7", "space_group": "P2_1/c", "property": "band gap and magnetic moments under pressure", "method": {"name": "r²SCAN+U (U = 2.7 eV on Mo), from cells of slightly less and more volume with the shape and atoms relaxed, at 0 K", "program": "dft", "known_error": "In our tests of r²SCAN on nine mostly stiff crystals without moments, the gap's dE/d ln V was on average 1.0 eV from the measured one and its dE/dP 7 meV per GPa, though a soft crystal's error per GPa can be many times that, and those tests say nothing of a magnet's slopes."}, "notes": ["The remaining notes are on the crystal's structure and ground state.", "The gap in r²SCAN+U may be too narrow, but a U on Mo or W can also open a gap in a crystal that is really a metal.", "r²SCAN+U can choose the wrong magnetic order, or give one to a crystal that really has none."], "caution": "Some of these results are doubtful; see the notes after them.", "structure": {"cell": {"a": 7.395, "b": 10.463, "c": 8.411, "beta": 107.02}, "sites": [["K", "4e", 0.1738, 0.1753, 0.0591], ["Mo", "4e", 0.2333, 0.5996, 0.2602], ["P", "4e", 0.1318, 0.6011, 0.8259], ["P", "4e", 0.445, 0.6404, 0.6961], ["O", "4e", 0.0102, 0.0017, 0.2171], ["O", "4e", 0.0728, 0.7317, 0.7462], ["O", "4e", 0.1295, 0.5972, 0.0028], ["O", "4e", 0.3203, 0.6059, 0.5245], ["O", "4e", 0.345, 0.5739, 0.8229], ["O", "4e", 0.3574, 0.0847, 0.761], ["O", "4e", 0.4603, 0.7172, 0.2378]], "relaxed_in": "r²SCAN+U (U = 2.7 eV on Mo)", "starting_structure": "a measured one from the Crystallography Open Database"}, "values": {"gap_slope_with_pressure_meV_per_GPa": null, "gap_slope_with_log_volume_eV": null, "least_direct_gap_slope_with_log_volume_eV": null, "log_moment_slope_with_log_volume": 0.02, "hydrostatic_bulk_modulus_GPa": 50.6}, "ground_state": {"method": "r²SCAN+U", "program": "dft", "energy_above_hull_meV_per_atom": 0, "band_gap_eV": 4.56, "magnetic_order": "antiferromagnetic"}, "notes_on_the_results": {"notes": ["With 2% less and more volume (steps of 0.02 in ln V), and the shape and atoms relaxed, in the same magnetic order, the pressure changes by +1.05 and −0.97 GPa, which is a bulk modulus of 50.6 GPa. Each 1% of volume changes a by 0.53%, b by 0.23% and c by 0.29%, and the angles too.", "The r²SCAN+U gap changes by +8 meV when squeezed and by −21 meV when stretched. Those make no single slope. The squeezed side alone gives a dE/d ln V of −0.39 eV and the stretched side −1.06, and neither counts as a result.", "The least direct gap changes by +8 meV when squeezed and by −21 meV when stretched. Those make no single slope. The squeezed side alone gives a dE/d ln V of −0.42 eV and the stretched side −1.04, and neither counts as a result.", "The integral of the spin density's size, which is 0.28 μB per atom, changes by −0.03% when squeezed and by +0.03% when stretched, so d ln m/d ln V is 0.02."]}, "run_times": {"this_property": ["r²SCAN+U relaxation in a fixed cell, 7 runs (88 atoms, 36 k-points, spin-polarised): from 1.8 min (3 steps) to 10 min (6 steps) on 16 vCPUs, summing to 45 min.", "r²SCAN+U single point with band energies, 3 runs (88 atoms, 36 k-points, bands at 18 k-points, spin-polarised): 66 s to 1.9 min each on 16 vCPUs, summing to 4.2 min.", "Together these used 13 vCPU-hours."]}}